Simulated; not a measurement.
{"formula": "Fe2Rh3", "space_group": "I4/mmm", "property": "magnetocrystalline anisotropy and orbital moments", "method": {"name": "r²SCAN with spin–orbit coupling, in the projected form, by second variation, summed by tetrahedra", "program": "dft", "known_error": "On 20 ferromagnetic metals in our tests, given their measured structures and orders, it had the measured easy direction for 16 and the anisotropy constant within a factor of two for 10, but another order can reverse its sign. r²SCAN has no unique form for spins that can tilt. On 60 random magnets with small cells, in the DFT code but with smearing, older PAW data and coarser k-meshes, the spin–orbit part in its multicollinear form, which we trust less, differed from the projected form's by a median of 21%, and had the other sign for 6. In the projected form, second variation came within 10% of self-consistent runs for 56 of the 58 of those that had both."}, "notes": ["These values belong to the calculated collinear order, which may well not be the real one, and another order would have others.", "The anisotropy is for 0 K, and includes the dipolar energy. We haven't tested the orbital moments against measurements.", "An element's sites are numbered as they come in the structure.", "The remaining notes are on the crystal's structure and ground state.", "r²SCAN puts the magnetic metals Cr, Fe and Co too low in energy beside many of their compounds, so one that has been made can seem unstable, most of all where that element is among its competing phases.", "r²SCAN can give a metal moments that are too large, or that the real one lacks, and can choose the wrong order."], "caution": "The crystal's structure or ground state is in some doubt; see the notes after the results.", "values": {"anisotropy_constant_MJ_per_m3": -0.66, "anisotropy_energy_meV_per_magnetic_atom": -0.14, "easy_plane_at_right_angles_to": "c", "direction_is_clear_of_the_k_point_error": true, "field_that_turns_it_out_of_the_plane_T": 0.98, "spin_magnetisation_T": 1.7, "orbital_moments_μB": {"spins along c": {"Fe": 0.061, "Rh1": 0.066, "Rh2": 0.071}, "spins along a": {"Fe": 0.06, "Rh1": 0.065, "Rh2": 0.076}}}, "structure": {"cell": {"a": 2.978, "c": 15.386}, "sites": [["Fe", "4e", 0, 0, 0.4003], ["Rh", "2a", 0, 0, 0], ["Rh", "4e", 0, 0, 0.1907]], "relaxed_in": "r²SCAN", "starting_structure": "a calculated one from the Alexandria database"}, "ground_state": {"method": "r²SCAN", "program": "dft", "energy_above_hull_meV_per_atom": 12, "magnetic_order": "ferromagnetic"}, "notes_on_the_results": {"notes": ["Spin–orbit coupling is added to the collinear state by second variation. In r²SCAN the spin moments within atomic spheres are Fe 3.43, Rh1 1.10, Rh2 1.12 μB. The magnetic atoms are taken to be those of Fe.", "The spins lie in the plane at right angles to c. Along c they cost 0.141 meV per magnetic atom more, so K = −0.66 MJ/m³, to within about 0.03 from the k-points and how they are summed.", "In meV per magnetic atom, the energy along a less that along c is made of −0.109 from spin–orbit coupling in second variation with smearing, −0.007 from removing the smearing and −0.024 from the dipolar fields between the atoms (without a sample's shape). Half the change in each element's spin–orbit energy is Fe +0.011, Rh −0.114. That splits what two elements cause together equally between them, and would add up to the first part if second order were exact.", "Orbital moments are means over a site's atoms, projected on orthogonalised (Löwdin) atomic orbitals, in second variation, and positive where parallel to the atom's spin.", "As a magnet it has no easy axis, and so no magnetic hardness.", "The dipolar part is summed over the spin density of the run without spin–orbit coupling. It leaves out each atom's field on itself, taking an atom to be all the points that lie nearest to it.", "In its projected form, r²SCAN sees the spin density only along the direction that is being tested, so a tilt of the spins away from that direction has no exchange field.", "The finest k-mesh has 18,225 points. The directions' energies are summed on it by tetrahedra, which have no smearing but converge more slowly with the k-mesh. The density, the spin and orbital moments and the elements' shares have a Gaussian smearing of 0.1 eV. The PAW data and the cutoff, of 561 eV, are the defaults of the DFT code.", "The remaining notes are on the crystal's structure and ground state.", "The crystal's relaxation moved far from the starting structure.", "The ground state leaves out spin–orbit coupling, which is strong on Rh, and can change or remove the moments, and with them the order and any gap."]}, "run_times": {"this_property": ["r²SCAN single point (5 atoms, 675 k-points, spin-polarised): 30 s on 4 vCPUs (Intel Xeon).", "NumPy and SciPy, dipolar sum over the spin density: 6 s on 4 vCPUs (Intel Xeon).", "r²SCAN single point with force-theorem magnetic anisotropy, continued from the converged state, 2 runs (5 atoms, 675 k-points, spin-polarised): 4.0 min (5,400-point k-mesh for the non-self-consistent bands) and 8.4 min (18,225-point k-mesh for the non-self-consistent bands) on 4 vCPUs (Intel Xeon).", "Together these used 52 vCPU-minutes."]}}